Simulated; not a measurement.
{"formula": "Nb6SnSb", "space_group": "Amm2", "property": "Mössbauer parameters", "of": {"nucleus": "121Sb"}, "method": {"name": "r²SCAN", "program": "dft", "known_error": "In our tests its isomer shifts missed 16 measured ones by 0.5 mm/s on average, and its quadrupole couplings missed 83 measured ones of various elements, three of them Sb's, by 10% in the median."}, "notes": ["The parameters are for atoms at rest. Velocities are for the γ ray of 37.13 keV. The coupling is eQVzz, for the ground level's tabulated quadrupole moment Q of −543 mb (Stone, IAEA, INDC(NDS)-0833, 2021).", "The isomer shift is against InSb, from the density at the nucleus by a straight line that is fitted to the measured shifts of 16 sites. In our tests that line put InSb itself at +0.47 mm/s, and not at zero. How well it ranks similar crystals hasn't been tested.", "Spin–orbit coupling is left out, which can move the gradients at and beside Sn and Sb. In our tests it moved some heavy elements' by next to nothing, and Bi's in Bi₂Se₃ by over half."], "values": {"sites": {"Sb": {"isomer_shift_mm_per_s": 2.89, "quadrupole_coupling_mm_per_s": -1.73, "Vzz_1e21_V_per_m2": 3.94, "asymmetry": 0.25, "Vzz_axis": "along b (towards a neighbouring Nb)"}}}, "structure": {"cell": {"a": 4.849, "b": 6.272, "c": 9.849}, "sites": [["Nb", "2a", 0, 0, 0], ["Nb", "2b", 0.5, 0, 0.2696], ["Nb", "4d", 0, 0.245, 0.2321], ["Nb", "4e", 0.5, 0.2455, 0.0366], ["Sn", "2a", 0, 0, 0.48], ["Sb", "2b", 0.5, 0, 0.7881]], "relaxed_in": "r²SCAN", "starting_structure": "a calculated one from the Alexandria database"}, "ground_state": {"method": "r²SCAN", "program": "dft", "energy_above_hull_meV_per_atom": 89, "magnetic_order": "none"}, "notes_on_the_results": {"notes": ["By Löwdin's projections, Sb's valence shell holds 1.38 s and 3.53 p electrons, of which the p orbital along the axis of Vzz holds 1.16 electrons, and the two across it 1.19 each on average. These counts move charge from anions to cations, so they compare only between sites with like neighbours, and to about 0.03 electron. In our tests an imbalance of under 0.2 electron followed the gradient poorly. In a few test crystals an s electron was worth about −19 mm/s of shift, and a p electron +1.", "The remaining notes are on the crystal's structure and ground state.", "The crystal lies 89 meV per atom above another structure of this formula, one from OQMD in space group Pm-3."]}, "run_times": {"this_property": ["r²SCAN single point with electric field gradients, 2 runs (8 atoms): 25 s (1,280 k-points) and 46 s (2,592 k-points) on 16 vCPUs (Intel Xeon).", "r²SCAN single point (8 atoms, 576 k-points): 55 s on 4 vCPUs (Intel Xeon).", "Together these used 23 vCPU-minutes."]}}